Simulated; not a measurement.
{"title": "Diffusion of In through HfN, by N vacancies", "series": ["Guests in HfN, on the N site", "In in conducting nitrides, on a non-metal's site"], "method": "Plane-wave PAW DFT in our DFT code, in a neutral periodic cell of the ideal crystal, of fixed size, at 0 K, with no zero-point energy or spin–orbit coupling. The learned potential PET-OMat-S 1.0 proposed starting structures, and gives none of the values. r²SCAN relaxed them with quicker settings: a 2×2×2 k-mesh, a smearing of 0.2 eV, coarser grids, larger cores for a host's late metals, and plane waves that fade out around 390 eV. r²SCAN's energies are single points at those structures, on a 6×6×6 mesh (interpolated from a coarser one) with that cutoff at 510 eV and a search for lower electronic and magnetic states, and are extrapolated from a smearing of 0.1 eV to none. PBEsol, RPBE and optB86b-vdW gave single points on the coarse mesh, with spin only where r²SCAN has moments and with those structures stretched to each one's own lattice, and take r²SCAN's correction for the mesh.", "search": "The potential found 6 forms and tried 47 paths between them. r²SCAN then made 7 relaxations, screened the saddles that could matter by single points, and made 5 climbing-image elastic bands, from bent starts. No saddle's vibrations were calculated. The search allows one vacancy, within 5.8 Å of the guest, and at most one host atom on a wrong site, so it leaves out clusters of vacancies. This is diffusion through the perfect lattice, while in a real film grain boundaries are often much faster.", "definitions": "The migration barrier is the highest saddle of the lowest path found on which the guest can travel without end, over the defect's lowest form. The pair has to travel as a whole, so the vacancy must also get round the guest, or leave it and come back. A binding energy is positive where the two attract. The activation energies are the highest saddle over the lone guest on its site, with and without the cost of making the vacancy, and hold at low temperature while few guests are paired. But where a vacancy costs less than the binding energy, most guests on these sites are paired in equilibrium, so the one with equilibrium vacancies counts from the pair, and equals the migration barrier. Clusters aren't allowed for. A guest that prefers another sort of site has to pay that difference too. A removed host atom goes to a reservoir at either of two limits. Each is where the host meets that pure element (hexagonal close-packed Hf; N₂ gas) or, if that comes first, where the other element's vacancies cost nothing. Each method has its own limits, which are named as in r²SCAN. These are outer bounds, which ignore antisites, the host's other compounds and any that the guest would form. A relaxation volume is by how much the defect would swell a free crystal, and directions are on the conventional cell's three axes.", "known_errors": "Against measurements, the main method's activation energies with equilibrium vacancies, taken at a pure element's chemical potential or midway between the two and not at these records' narrower limits, were 51% off on average (2.25 eV, and at worst 101% too high, for Mo in MoSi₂) for 10 cases in TiC, ZrC, NbC, NiAl, MoSi₂, TiSi₂, CoSi₂ and TiN, and 9 were too high. That misses our mark for the values. The other functionals erred alike. The cell's size and the search's limits explain a part. The rest, which wasn't tested, is probably that real samples are off stoichiometry, and diffuse by clusters of defects or along boundaries. So diffusion in a real film may be many decades faster. The barrier wasn't checked apart from the other terms. In tests, a final mesh 1.6 times as dense moved 9 barriers by 0.01 eV on average (0.4% of their size, and 0.03 eV at most), and 21 vacancies' formation energies by 0.03 eV on average (1.4% of their size, and 0.13 eV at most). Cells of twice the size moved 14 barriers by 0.09 eV on average (3.0% of their size, and 0.39 eV at most), and 12 vacancies' formation energies by 0.07 eV on average (2.3% of their size, and 0.29 eV at most). VASP in our DFT code's place moved 7 barriers by 0.01 eV on average (0.3% of their size, and 0.02 eV at most), and 4 vacancies' formation energies by 0.01 eV on average (0.3% of their size, and 0.02 eV at most). The search can miss a lower path or form. Of 53 routes that a test searched again, twice as hard and with other potentials, 4 ended with a saddle or a resting form over 0.1 eV lower, and 2 with one that much higher, by up to 23% of the barrier. Binding energies are less sure in proportion. The denser mesh moved 7 of them by 0.03 eV on average (9% of their size, and 0.06 eV at most), and the larger cells moved 10 by 0.04 eV (10%, and 0.14 eV at most).", "host": {"name": "HfN", "structure": "rock salt", "space_group": "Fm-3m (225)", "r²SCAN lattice constants, Å": [4.526, 4.526, 4.526], "r²SCAN bulk modulus, GPa": 282, "supercell": "128 sites, at least 12.8 Å from their images", "formation energy, eV per atom": {"r²SCAN": -1.88, "PBEsol": -1.88, "RPBE": -1.46, "optB86b-vdW": -1.88}, "r²SCAN mean Bader charges, e": {"Hf": 2.02, "N": -2.02}, "r²SCAN chemical potentials, in eV from the pure elements'": {"Hf-rich (where N vacancies cost nothing)": {"Hf": -0.43, "N": -3.33}, "N-rich (where Hf vacancies cost nothing)": {"Hf": -1.31, "N": -2.44}}}, "values": {"migration barrier, eV": {"r²SCAN": 3.12, "PBEsol": 3.31, "RPBE": 2.83, "optB86b-vdW": 3.23}, "vacancy's formation energy, eV": {"against pure N": {"r²SCAN": 3.33, "PBEsol": 3.4, "RPBE": 2.54, "optB86b-vdW": 3.44}, "Hf-rich (where N vacancies cost nothing)": {"r²SCAN": 0.0, "PBEsol": 0.0, "RPBE": 0.0, "optB86b-vdW": 0.0}, "N-rich (where Hf vacancies cost nothing)": {"r²SCAN": 0.89, "PBEsol": 1.9, "RPBE": 0.77, "optB86b-vdW": 1.66}}, "activation energy with equilibrium vacancies, eV": {"Hf-rich (where N vacancies cost nothing)": {"r²SCAN": 3.12, "PBEsol": 3.31, "RPBE": 2.83, "optB86b-vdW": 3.23}, "N-rich (where Hf vacancies cost nothing)": {"r²SCAN": 3.69, "PBEsol": 4.9, "RPBE": 3.31, "optB86b-vdW": 4.56}}, "binding energy of the lowest pair, eV": {"r²SCAN": 0.32, "PBEsol": 0.31, "RPBE": 0.29, "optB86b-vdW": 0.32}, "activation energy at a fixed concentration of vacancies, eV": {"r²SCAN": 2.8, "PBEsol": 3.0, "RPBE": 2.54, "optB86b-vdW": 2.9}, "r²SCAN binding energy of a pair 5.54 Å apart, partly with the quicker settings, eV": 0.03, "the path's highest hop that moves the guest": {"in which": "the guest moves 2.94 Å", "its top over the lowest pair, eV": {"r²SCAN": 2.59, "PBEsol": 2.74, "RPBE": 2.49, "optB86b-vdW": 2.69}}, "directions": "That barrier is for travel in all three dimensions.", "agreement": "r²SCAN, PBEsol, RPBE and optB86b-vdW put the migration barrier from 2.83 to 3.31 eV, a spread of 15% of r²SCAN's value."}, "rates": {"about": "Each is log₁₀ of a rate in s⁻¹, as ν exp(−E/kT) with that functional's energy. ν is 17 THz, the frequency in a sine-shaped well of the limiting hop's r²SCAN height, length and mass. That leaves out the entropy and the number of equivalent hops, which can add two or more decades, and an error of 0.1 eV is 0.75 decades at 400 °C.", "one pair's passages over the highest saddle": {"100 °C": {"r²SCAN": -28.9, "PBEsol": -31.5, "RPBE": -25.0, "optB86b-vdW": -30.4}, "400 °C": {"r²SCAN": -10.1, "PBEsol": -11.5, "RPBE": -8.0, "optB86b-vdW": -10.9}, "800 °C": {"r²SCAN": -1.4, "PBEsol": -2.3, "RPBE": -0.1, "optB86b-vdW": -1.9}}}, "the lowest form, in r²SCAN": {"form": "The guest is on a site of N, 0.07 Å from its centre. Empty site: N (4.5 Å from the guest).", "guest's nearest atoms' distances, Å": {"Hf": [2.51, 2.51, 2.51, 2.51, 2.52, 2.54], "N": [3.22, 3.22, 3.22, 3.22, 3.26]}, "guest's Bader charge, e": -1.45, "guest's Bader volume, Å³": 20.6, "guest's moment, μB": 0.0, "relaxation volume, Å³": 20.4, "atoms around the guest (x y z from it, Å)": "Hf -0.07 -2.51 0.00; Hf -0.07 0.00 -2.51; Hf -0.06 2.51 0.00; Hf -0.06 0.00 2.51; Hf 2.52 0.00 0.00; Hf -2.54 0.00 0.01; N 2.23 -2.32 0.00; N 2.23 0.00 -2.32; N 2.23 0.00 2.33; N 2.23 2.33 0.00; N -0.06 -2.30 -2.30; N -0.06 2.31 -2.31; N -0.06 -2.31 2.31; N -0.07 2.31 2.31; N -2.37 0.01 -2.31; N -2.37 -2.31 0.01; N -2.37 0.00 2.31; N -2.37 2.31 0.00"}, "the highest saddle, in r²SCAN": {"on a hop in which": "an atom of N moves 1.86 Å", "that atom's nearest atoms' distances, Å": {"Hf": [1.96, 1.99, 2.03], "N": [2.55]}, "guest's nearest atoms' distances, Å": {"Hf": [2.47, 2.49, 2.5, 2.57, 2.58, 2.62], "N": [3.06, 3.15]}, "guest's Bader charge, e": -1.59, "guest's Bader volume, Å³": 22.0, "guest's moment, μB": 0.0, "relaxation volume, Å³": 29.3, "atoms around the guest (x y z from it, Å)": "Hf -0.35 0.36 -2.42; Hf -0.14 -2.46 0.35; Hf 2.47 0.17 0.35; Hf -0.13 2.56 0.22; Hf -2.56 0.16 0.23; Hf -0.12 0.14 2.62; N 1.37 -0.62 -2.67; N 2.23 -2.22 0.28; N -2.43 -2.18 0.22; N -2.53 0.17 -2.09; N -0.15 2.51 -2.12; N 2.20 2.45 0.24; N -0.09 -2.18 2.54; N 2.20 0.12 2.53; N -2.42 2.44 0.20; N -2.40 0.12 2.50; N -0.11 2.43 2.50"}, "path": {"about": "Energies here are r²SCAN's with the quicker settings, over form A, which is the lowest with the final ones. These hops can be repeated without end, and each round advances the guest by 1.6 Å along [1 1 0] on average.", "forms": {"A": {"energy, eV": 0.0, "form": "The guest is on a site of N, 0.07 Å from its centre. Empty site: N (4.5 Å from the guest)."}, "B": {"energy, eV": 0.09, "form": "The guest is on a site of N, 0.13 Å from its centre. Empty site: N (3.1 Å from the guest)."}, "C": {"energy, eV": 2.67, "form": "The guest is on a site of N, 0.32 Å from its centre. Empty or shared sites: N (2.9 Å from the guest), N (2.9 Å from the guest). An atom of N (3.2 Å from the guest) lies off the sites, 1.95 Å from an atom of Hf."}}, "hops": [{"from": "B", "to": "C", "in which": "an atom of N moves 1.86 Å", "top, eV": 3.14}, {"from": "C", "to": "B", "in which": "an atom of N moves 1.86 Å", "top, eV": 3.14}, {"from": "B", "to": "B", "in which": "the guest moves 2.94 Å", "top, eV": 2.64}]}, "run_times": ["r²SCAN relaxation of the perfect supercell, in our DFT code (128 atoms): 129 s on 16 vCPUs (AMD EPYC).", "r²SCAN single points at the full cutoff, on the fine mesh with a search for lower electronic states, and on the coarse mesh, in our DFT code, 6 runs (127 to 128 atoms): 49 to 63 s each on one H100.", "single points in PBEsol, RPBE, optB86b-vdW, in our DFT code, 4 runs (127 to 128 atoms): 206 to 2,505 s each on 8 vCPUs (AMD EPYC, Intel Xeon).", "relaxations of a reference crystal or molecule in each functional, in our DFT code, 8 runs (2 atoms): 8 to 22 s each on 8 vCPUs (AMD EPYC).", "a search for forms and paths with the learned potential PET-OMat-S 1.0, which only proposes structures (127 atoms): 952 s on 8 vCPUs (AMD EPYC).", "a stretch of the search for the lowest path, which is many r²SCAN relaxations and elastic bands, in our DFT code, 2 runs (127 atoms): 571 to 2,805 s each on 16 vCPUs (AMD EPYC).", "r²SCAN single points at the full cutoff, on the fine mesh with a search for lower electronic states, and on the coarse mesh, in our DFT code (127 atoms): 1,195 s on 32 vCPUs (Intel Xeon).", "a search for single sites' forms with the learned potential PET-OMat-S 1.0, which only proposes structures, 2 runs (127 to 128 atoms): 55 to 258 s each on 4 vCPUs (Intel Xeon).", "r²SCAN relaxations of one site, in our DFT code, 2 runs (127 to 128 atoms): 124 to 177 s each on 8 vCPUs (AMD EPYC, Intel Xeon)."]}